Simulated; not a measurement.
{"material": "amorphous SiO₂/largely crystalline HfO₂ with an oxide layer of 75% Pm and 25% Pb", "family": "dipole layers between amorphous silica and largely crystalline hafnia", "design": {"dopant": "Pm", "codopant": "Pb", "share": 25}, "added_cations_1e14_per_cm2": {"Pb": 1.81, "Pm": 5.44}, "method": "Learned potentials made this structure. NEP89 quenched the two films, and PET-MAD relaxed them, and then, with every mass set to 25 u, melted the middle of the stack at 5000 K, held it at 3200 K for 4.5 ps, cooled it to 1400 K in 9 ps and then to 100 K, and relaxed it. r²SCAN in our DFT code at 500 eV (PAW, Γ point, dipole correction) then relaxed it for up to 12 steps, towards 0.12 eV/Å. Atoms tagged 0 stayed where the potentials put them, and those tagged 2 moved as one body. The undoped stacks' and crystalline oxides' values were calculated beforehand in our DFT code, with the same PAW files. A threshold shift is the vacuum step of a blank, which is the same stack with a layer of HfO₂, less this stack's. The learned potential is poor for open 4f shells, so it melted La in place of Pm, and only the DFT relaxation tells the two apart. There Pm is trivalent, with its 4f electrons held in the core, so their levels are left out of the gap.", "check_against_measurements": "This method missed its check: for six elements, differences between mean shifts were 0.32 V off, where 0.25 was allowed and predicting no change gives 0.44. That supports a large change's direction, and not its size. The other quantities are unchecked. No measured shift was compared for Pb. No measured shift was compared for Pm.", "limits": "There is no silicon channel, gate metal or fixed charge, and the layer was put at the interface by hand. The potentials have no explicit long-range electrostatics. PET-MAD's energies favour large dipoles more than r²SCAN's do, so it probably exaggerates differences between layers. The slab's free faces can set its gap. The melt's height is fixed by an assumed volume for each oxide, which the added thickness mostly repeats.", "note": "This is one small glass. Its step scatters from glass to glass by 0.6 to 1.2 V, depending on the layer, so only the mean of many is a prediction. A state's shares are as our DFT code divides it among the atoms, and another division would give other shares.", "caution": "Some of these results are doubtful; see the notes after them.", "zero_of_the_shifts": "The blank only adds HfO₂ to HfO₂, which should shift nothing, yet its vacuum step lies 0.26 ± 0.05 V from that of the stack with no layer, for an unknown cause. So the zero of these shifts is unsure by about that much, and those from the blank were mostly more negative than the measured ones.", "threshold_shift_of_all_cells_V": {"mean": -0.621, "standard_error": 0.069, "cells": 128, "mean_from_the_stack_with_no_layer": -0.356}, "r2SCAN": {"vacuum_step_hafnia_less_silica_eV": -0.834, "slab_gap_eV": 3.929, "highest_filled_state_shares": {"Si": 0.01, "O": 0.81, "Hf": 0.03, "Pb": 0.15, "Pm": 0.01}, "lowest_empty_state_shares": {"Si": 0.0, "O": 0.47, "Hf": 0.51, "Pb": 0.02, "Pm": 0.01}, "threshold_shift_V": -0.539, "largest_force_left_eV_per_angstrom": 0.094, "dopants": {"Pb": {"effective_coordination_number": 4.1, "oxygen_bond_angstrom": 2.394, "share_of_its_oxygens_on_Si": 0.44, "share_of_its_oxygens_on_Hf": 0.67}, "Pm": {"effective_coordination_number": 5.48, "oxygen_bond_angstrom": 2.376, "share_of_its_oxygens_on_Si": 0.39, "share_of_its_oxygens_on_Hf": 0.75}}, "Si_O_Si_bridges": 40, "oxygens_on_one_Si": 16, "O_O_bonds": 0}, "structure_from_the_learned_potentials": {"cell_angstrom": [10.5, 10.5, 29.0], "elements": "Si Si Si O Si O Si O O O O Si Si Si Si O O Si O Si Si O O Si O Si O O Si O O Si O Si O Si Si O Si Si Si O O O O O O O O Si O O O O Si O O O O O O O O O O O O O O O O O O Hf Hf O O O O O O O O O Hf O O O O O O O O Hf O O O Hf O Hf O O Hf O Hf Hf Hf O O O Hf O O Hf Hf O O Hf O O Hf Hf O O O Hf Hf O O Hf Hf O Hf O O O O Hf Hf O O Hf O O Pb Pm O O Pb O O O O Pm O Pm O O O Pm Pm O Pm", "tags": "1011110001110111010111011010011010000100011100000101010010010000010101112111121121112221222121112212112211222222221122221121211112112121121212211111111111111111111", "positions_angstrom": [[10.306, 3.286, 16.049], [4.583, 10.281, 6.0], [4.164, 7.138, 10.356], [1.04, 9.109, 8.978], [5.198, 4.446, 15.549], [6.827, 1.851, 10.847], [7.96, 3.932, 8.386], [3.571, 0.845, 5.242], [2.392, 4.998, 7.504], [1.057, 6.43, 12.221], [5.638, 6.864, 9.561], [8.382, 2.22, 10.68], [2.43, 1.911, 5.759], [6.889, 9.039, 13.516], [5.288, 2.461, 10.491], [2.79, 0.589, 9.535], [4.439, 0.126, 7.603], [4.603, 0.46, 12.771], [9.932, 1.533, 7.258], [0.067, 2.403, 13.141], [2.235, 9.637, 9.962], [5.087, 1.408, 13.953], [4.771, 2.489, 8.781], [1.576, 10.097, 12.924], [5.292, 3.942, 11.031], [3.667, 1.329, 8.405], [3.101, 6.176, 9.599], [2.744, 3.464, 5.331], [8.448, 7.494, 6.557], [3.522, 8.637, 10.114], [7.62, 7.855, 12.684], [3.612, 7.319, 6.287], [1.095, 3.567, 12.793], [7.721, 10.218, 5.818], [0.664, 5.128, 5.638], [2.115, 6.365, 8.336], [6.062, 6.389, 8.026], [5.827, 2.985, 15.988], [2.249, 4.91, 5.879], [8.604, 1.15, 8.112], [9.87, 1.815, 5.655], [9.185, 4.343, 16.532], [9.662, 8.098, 10.55], [8.365, 3.727, 9.968], [9.361, 3.34, 5.317], [0.924, 1.578, 5.19], [7.606, 2.42, 7.927], [9.434, 7.773, 7.835], [8.337, 8.736, 5.516], [10.372, 7.97, 9.14], [4.711, 6.505, 7.165], [4.46, 1.328, 11.369], [7.852, 10.403, 7.431], [5.694, 9.73, 12.622], [9.651, 4.77, 6.061], [9.295, 4.494, 7.633], [0.662, 6.515, 9.014], [6.132, 10.405, 5.473], [3.072, 6.178, 5.231], [7.949, 10.132, 14.126], [4.128, 8.732, 5.701], [7.008, 7.414, 7.251], [8.808, 6.131, 5.726], [6.715, 4.896, 8.015], [2.352, 7.602, 7.297], [4.344, 6.706, 11.887], [8.712, 0.802, 5.075], [0.799, 8.879, 13.663], [2.51, 1.845, 7.386], [9.026, 1.105, 9.679], [9.238, 2.297, 12.073], [1.453, 9.827, 11.353], [8.567, 1.73, 23.851], [2.184, 5.491, 17.164], [7.127, 8.964, 19.932], [7.726, 4.777, 18.765], [7.58, 4.654, 14.139], [8.537, 3.481, 21.897], [7.044, 9.742, 18.194], [0.109, 2.018, 17.011], [0.882, 8.716, 23.925], [6.869, 7.165, 19.37], [7.44, 1.93, 19.151], [4.546, 5.35, 20.204], [4.691, 5.219, 22.381], [8.57, 8.723, 23.861], [8.534, 10.47, 21.905], [3.668, 4.491, 16.067], [5.811, 3.472, 22.085], [3.321, 1.723, 23.863], [8.54, 6.981, 21.896], [2.017, 1.0, 18.855], [0.567, 6.975, 22.096], [3.701, 3.52, 19.728], [2.246, 8.874, 19.514], [9.863, 4.959, 20.301], [3.322, 8.714, 23.851], [7.281, 6.972, 23.478], [7.362, 0.915, 16.336], [9.947, 5.227, 22.382], [9.636, 6.997, 14.575], [5.002, 4.816, 13.979], [7.275, 3.476, 23.477], [3.288, 6.952, 21.903], [5.967, 5.58, 18.45], [7.789, 9.342, 16.261], [9.947, 8.722, 22.394], [3.281, 10.476, 21.907], [3.282, 3.463, 21.898], [3.32, 5.21, 23.857], [9.947, 1.724, 22.39], [0.88, 1.725, 23.92], [0.877, 5.225, 23.915], [7.278, 10.474, 23.485], [9.743, 7.353, 12.467], [8.058, 7.352, 16.896], [0.559, 3.474, 22.099], [2.032, 10.47, 23.495], [6.131, 8.72, 23.909], [0.56, 10.472, 22.111], [8.662, 3.349, 19.884], [3.515, 10.474, 19.637], [6.126, 5.223, 23.907], [2.443, 6.917, 15.411], [8.567, 5.231, 23.848], [3.176, 7.151, 19.768], [6.156, 1.74, 17.708], [9.196, 8.819, 19.962], [9.754, 9.433, 16.587], [2.03, 6.966, 23.488], [8.275, 5.834, 15.564], [0.519, 6.742, 17.066], [4.69, 1.724, 22.387], [4.857, 8.854, 20.228], [6.128, 1.729, 23.91], [9.948, 1.855, 20.244], [1.209, 4.079, 15.854], [4.698, 8.718, 22.385], [0.672, 8.238, 15.676], [5.806, 10.473, 22.101], [0.792, 0.975, 13.287], [2.031, 3.47, 23.486], [5.813, 6.969, 22.087], [4.425, 1.724, 20.304], [3.992, 8.483, 16.208], [10.383, 0.184, 18.718], [6.372, 8.43, 14.96], [4.472, 0.601, 17.864], [0.312, 4.764, 10.865], [1.995, 9.651, 16.291], [3.165, 10.284, 13.235], [2.465, 3.636, 18.243], [4.001, 6.674, 17.936], [2.522, 1.801, 16.708], [6.158, 5.524, 16.381], [2.716, 5.456, 13.518], [1.788, 5.971, 19.185], [8.993, 5.66, 11.855], [5.262, 3.587, 18.475], [9.493, 6.664, 18.899], [6.545, 5.562, 12.191], [9.807, 2.663, 14.576], [7.25, 2.053, 14.303]]}, "structure_after_r2SCAN": {"cell_angstrom": [10.5, 10.5, 29.0], "elements": "Si Si Si O Si O Si O O O O Si Si Si Si O O Si O Si Si O O Si O Si O O Si O O Si O Si O Si Si O Si Si Si O O O O O O O O Si O O O O Si O O O O O O O O O O O O O O O O O O Hf Hf O O O O O O O O O Hf O O O O O O O O Hf O O O Hf O Hf O O Hf O Hf Hf Hf O O O Hf O O Hf Hf O O Hf O O Hf Hf O O O Hf Hf O O Hf Hf O Hf O O O O Hf Hf O O Hf O O Pb Pm O O Pb O O O O Pm O Pm O O O Pm Pm O Pm", "tags": "1011110001110111010111011010011010000100011100000101010010010000010101112111121121112221222121112212112211222222221122221121211112112121121212211111111111111111111", "positions_angstrom": [[10.167, 3.532, 15.834], [4.583, 10.281, 6.0], [4.13, 7.212, 10.309], [1.026, 9.202, 8.882], [5.073, 4.745, 15.225], [6.789, 1.861, 10.866], [7.96, 3.932, 8.386], [3.571, 0.845, 5.242], [2.392, 4.998, 7.504], [0.94, 6.56, 12.144], [5.624, 6.919, 9.547], [8.342, 2.217, 10.652], [2.43, 1.911, 5.759], [6.796, 9.282, 13.332], [5.3, 2.57, 10.442], [2.789, 0.641, 9.543], [4.439, 0.126, 7.603], [4.528, 0.618, 12.682], [9.932, 1.533, 7.258], [0.021, 2.553, 13.049], [2.184, 9.704, 9.914], [5.051, 1.496, 13.892], [4.771, 2.489, 8.781], [1.498, 10.253, 12.84], [5.474, 4.08, 10.848], [3.667, 1.329, 8.405], [3.114, 6.18, 9.583], [2.744, 3.464, 5.331], [8.448, 7.494, 6.557], [3.455, 8.683, 10.039], [7.51, 8.038, 12.574], [3.612, 7.319, 6.287], [1.049, 3.721, 12.706], [7.721, 10.218, 5.818], [0.664, 5.128, 5.638], [2.115, 6.365, 8.336], [6.062, 6.389, 8.026], [5.687, 3.308, 15.695], [2.249, 4.91, 5.879], [8.604, 1.15, 8.112], [9.87, 1.815, 5.655], [9.009, 4.516, 16.372], [9.646, 8.267, 10.482], [8.362, 3.716, 9.949], [9.361, 3.34, 5.317], [0.924, 1.578, 5.19], [7.606, 2.42, 7.927], [9.434, 7.773, 7.835], [8.337, 8.736, 5.516], [10.382, 8.055, 9.101], [4.711, 6.505, 7.165], [4.355, 1.583, 11.354], [7.852, 10.403, 7.431], [5.594, 9.899, 12.398], [9.651, 4.77, 6.061], [9.295, 4.494, 7.633], [0.682, 6.598, 9.031], [6.132, 10.405, 5.473], [3.072, 6.178, 5.231], [7.832, 10.422, 13.915], [4.128, 8.732, 5.701], [7.008, 7.414, 7.251], [8.808, 6.131, 5.726], [6.715, 4.896, 8.015], [2.352, 7.602, 7.297], [4.288, 6.842, 11.851], [8.712, 0.802, 5.075], [0.639, 9.075, 13.541], [2.51, 1.845, 7.386], [8.987, 1.082, 9.68], [9.22, 2.343, 12.008], [1.373, 9.958, 11.274], [8.434, 2.224, 23.448], [2.04, 5.7, 16.872], [6.999, 9.48, 19.704], [7.617, 5.326, 18.424], [7.494, 4.851, 13.95], [8.404, 3.975, 21.494], [6.897, 10.209, 17.958], [0.004, 2.258, 16.757], [0.75, 9.21, 23.522], [6.778, 7.699, 19.112], [7.253, 2.496, 18.843], [4.596, 5.878, 19.845], [4.558, 5.712, 21.978], [8.438, 9.216, 23.458], [8.401, 10.963, 21.502], [3.526, 4.927, 15.653], [5.678, 3.966, 21.682], [3.188, 2.217, 23.46], [8.407, 7.474, 21.492], [1.801, 1.24, 18.502], [0.434, 7.468, 21.692], [3.517, 4.096, 19.299], [2.127, 9.204, 19.188], [9.782, 5.472, 19.894], [3.19, 9.207, 23.448], [7.148, 7.465, 23.074], [7.271, 1.318, 16.122], [9.814, 5.72, 21.979], [9.506, 7.203, 14.487], [4.902, 4.95, 13.634], [7.143, 3.97, 23.074], [3.155, 7.446, 21.5], [5.868, 6.121, 18.1], [7.625, 9.716, 16.06], [9.814, 9.215, 21.991], [3.149, 10.969, 21.503], [3.15, 3.956, 21.494], [3.188, 5.703, 23.454], [9.815, 2.218, 21.986], [0.747, 2.218, 23.516], [0.745, 5.718, 23.512], [7.146, 10.967, 23.082], [9.65, 7.489, 12.371], [7.822, 7.632, 16.681], [0.426, 3.968, 21.696], [1.899, 10.964, 23.092], [5.999, 9.213, 23.506], [0.428, 10.965, 21.708], [8.589, 3.856, 19.47], [3.36, 10.901, 19.299], [5.993, 5.716, 23.503], [2.183, 7.162, 15.15], [8.435, 5.724, 23.445], [3.148, 7.562, 19.386], [5.965, 2.183, 17.432], [9.099, 9.31, 19.659], [9.57, 9.678, 16.49], [1.898, 7.46, 23.085], [8.104, 6.034, 15.408], [0.445, 7.05, 17.07], [4.558, 2.217, 21.984], [4.718, 9.3, 19.858], [5.996, 2.223, 23.507], [9.808, 2.318, 19.845], [0.999, 4.416, 15.566], [4.566, 9.211, 21.981], [0.5, 8.465, 15.553], [5.673, 10.967, 21.698], [0.814, 1.169, 13.268], [1.898, 3.964, 23.083], [5.68, 7.462, 21.683], [4.216, 2.222, 19.883], [3.829, 8.783, 15.741], [10.198, 0.579, 18.426], [6.241, 8.766, 14.795], [4.287, 0.988, 17.499], [0.19, 4.873, 10.796], [1.791, 9.961, 16.031], [3.101, 10.394, 13.14], [2.409, 3.77, 17.73], [3.957, 7.188, 17.542], [2.328, 1.862, 16.407], [6.004, 5.867, 16.004], [2.6, 5.626, 13.402], [2.149, 5.903, 18.97], [8.856, 5.84, 11.69], [5.122, 4.133, 18.092], [9.159, 7.199, 18.637], [6.458, 5.756, 12.061], [9.655, 2.869, 14.4], [7.142, 2.327, 14.131]]}, "notes_on_the_results": {"known_limit": "Where our DFT code holds a lanthanide's 4f shell in the core, it uses pslibrary's PAW files with an added f projector. That projector was set by agreement with VASP, so a repeat in VASP isn't wholly independent. "}, "run_times": ["melt and quench of 2 cells with the learned potential PET-MAD, 64 runs (163 atoms): 2,333 to 4,987 s each on 4 vCPUs (AMD EPYC, Intel Xeon).", "r²SCAN relaxation in our DFT code, 128 runs (163 atoms): 156 to 1,598 s each on 16 vCPUs (AMD EPYC, Intel Xeon).", "HSE06 single point in our DFT code, 4 runs (163 atoms): 1,265 to 1,348 s each on 16 vCPUs (AMD EPYC, Intel Xeon)."]}